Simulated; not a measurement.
{"formula": "C9H14GdN3O10", "space_group": "P-1", "property": "band gap", "method": {"name": "HSE06, without phonons or spin–orbit coupling", "program": "dft", "known_error": "In our tests on 19 crystals other than halides to which it gave over 6 eV, HSE06 missed the measured gap, mostly an edge of absorption, by 0.65 eV on average, and was usually too narrow."}, "notes": ["The least direct gap is taken within one spin.", "HSE06's band edges were sought on its k-mesh, at points where the ground state's bands lie at or near their edges, and where its own levels pointed to a narrower gap. So a place that symmetry doesn't fix is usually taken from those bands, and is only rough.", "HSE06 with spin–orbit coupling isn't set up here for magnets.", "Coordinates of k are in the reciprocal axes of the conventional cell.", "The remaining notes are on the crystal's structure and ground state.", "r²SCAN+rVV10 can choose the wrong magnetic order, or give one to a crystal that really has none."], "caution": "The crystal's structure or ground state is in some doubt; see the notes after the results.", "values": {"band_gap_eV": 6.28, "gap_type": "indirect", "valence_top_at": "near k = (0.47, 0.32, −0.14)", "conduction_bottom_at": "zone-boundary point k = (0, 0, 0.5)", "least_direct_gap_eV": 6.35, "least_direct_gap_at": "zone-boundary point k = (0, 0, 0.5)", "band_gap_with_spin_orbit_eV": null}, "structure": {"cell": {"a": 8.143, "b": 8.801, "c": 10.502, "alpha": 82.21, "beta": 71.88, "gamma": 71.24}, "sites": [["N", "2i", 0.2106, 0.2309, 0.0767], ["N", "2i", 0.2226, 0.119, 0.2907], ["N", "2i", 0.2812, 0.3666, 0.2179], ["H", "2i", 0.0644, 0.5767, 0.3893], ["H", "2i", 0.0882, 0.6985, 0.2434], ["H", "2i", 0.0804, 0.1548, 0.9693], ["H", "2i", 0.1259, 0.3401, 0.9111], ["H", "2i", 0.252, 0.7756, 0.7659], ["H", "2i", 0.2443, 0.8506, 0.9915], ["H", "2i", 0.2633, 0.6591, 0.6563], ["H", "2i", 0.2826, 0.6707, 0.966], ["H", "2i", 0.2783, 0.4084, 0.5552], ["H", "2i", 0.4088, 0.5444, 0.1545], ["H", "2i", 0.4167, 0.4524, 0.3137], ["H", "2i", 0.4193, 0.0163, 0.8944], ["H", "2i", 0.4229, 0.3956, 0.6244], ["H", "2i", 0.4532, 0.1984, 0.8183], ["Gd", "2i", 0.2483, 0.9887, 0.5115], ["C", "2i", 0.1604, 0.6301, 0.3147], ["C", "2i", 0.1805, 0.2188, 0.949], ["C", "2i", 0.1943, 0.7476, 0.3856], ["C", "2i", 0.2102, 0.0993, 0.1691], ["C", "2i", 0.2558, 0.3623, 0.0948], ["C", "2i", 0.253, 0.2502, 0.3166], ["C", "2i", 0.3198, 0.0902, 0.7283], ["C", "2i", 0.3302, 0.5007, 0.2479], ["C", "2i", 0.3551, 0.1308, 0.8491], ["O", "2i", 0.0602, 0.8569, 0.4507], ["O", "2i", 0.1626, 0.1003, 0.7293], ["O", "2i", 0.1983, 0.9749, 0.1374], ["O", "2i", 0.2503, 0.7701, 0.6732], ["O", "2i", 0.2605, 0.2645, 0.4323], ["O", "2i", 0.2718, 0.4685, 0.0076], ["O", "2i", 0.2926, 0.773, 0.9212], ["O", "2i", 0.2989, 0.4553, 0.6253], ["O", "2i", 0.3512, 0.7404, 0.3853], ["O", "2i", 0.451, 0.039, 0.624]], "relaxed_in": "r²SCAN+rVV10", "starting_structure": "a measured one from the Crystallography Open Database"}, "ground_state": {"method": "r²SCAN+rVV10", "program": "dft", "energy_above_hull_meV_per_atom": 104, "band_gap_eV": 4.84, "magnetic_order": "ferromagnetic", "kind_of_order_is_decided_in_this_method": false}, "notes_on_the_results": {"notes": ["Both edges belong to the majority spin.", "The remaining notes are on the crystal's structure and ground state.", "The magnetic order is undecided, since the lowest states are too close to rank with confidence."]}, "run_times": {"this_property": ["HSE06 single point with band energies (74 atoms, 12 k-points, bands at 8 k-points, spin-polarised): 85 s on 32 vCPUs (AMD EPYC)."]}}